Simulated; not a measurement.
{"formula": "VMo2Si6", "space_group": "C222", "property": "orbital make-up of the electronic states", "method": {"name": "r²SCAN, with Löwdin's projections of the states", "program": "our DFT code", "known_error": "In our tests on 61 crystals, our DFT code and VASP agreed within 0.05 eV on a centre and 1 point on a share nine times in ten, but another choice of orbitals often changes a share by 10 to 60% of itself, and typically moves a centre by 0.1 eV, or by 0.3 for an early metal's d and 0.7 for a metal's p."}, "notes": ["Our DFT code projects the states on free atoms' orbitals, made orthogonal by Löwdin's method, and our own script averages over energy, so counts and shares are approximate.", "A shell's centre is the mean energy of the middle 80% of its filled states, over all its element's atoms, and its marks are the means around their 10% and 90% points. Its count includes its share of the bonds, so a formally empty shell has one too.", "Energies are from the Fermi level, and states are counted down to −17 eV. A shell may have gaps between its marks, so its centre is a mean and needn't be a level. Weight in a distant band can pull a mark far out, and the centre too.", "Densities of states are of both spins, and are converged to about 5%, except beside narrow peaks and in dips. Those at the Fermi level are averaged over about 0.1 eV, so beside a steep edge they take in its tail.", "The rest of the states lies in shells that aren't named, such as most elements' outer s, or in no orbital, as between the atoms. Most metals' empty p shells aren't projected on, so their neighbours' counts and shares take in part of that weight."], "caution": "The crystal's structure or ground state is in some doubt; see the notes after the results.", "structure": {"cell": {"a": 4.579, "b": 7.955, "c": 6.448}, "sites": [["V", "2a", 0, 0, 0], ["Mo", "4k", 0.25, 0.25, 0.6662], ["Si", "4g", 0, 0.3389, 0], ["Si", "8l", 0.2473, 0.4194, 0.3286]], "relaxed_in": "r²SCAN", "starting_structure": "a calculated one from the Alexandria database"}, "values": {"filled_shells": {"V 3d": {"electrons_per_atom": 4.3, "centre_eV": -2.07, "lower_mark_eV": -5.7, "upper_mark_eV": -0.4}, "Mo 4d": {"electrons_per_atom": 5.7, "centre_eV": -3.27, "lower_mark_eV": -7.5, "upper_mark_eV": -0.8}, "Si 3p": {"electrons_per_atom": 2.7, "centre_eV": -5.01, "lower_mark_eV": -10.3, "upper_mark_eV": -2.0}}, "states_at_the_fermi_level_per_eV_per_atom": 0.25, "mean_states_per_eV_per_atom_in_ranges_from_the_fermi_level": {"−1.5 to 0 eV": 0.33, "−0.3 to 0 eV": 0.29, "0 to 0.3 eV": 0.29, "0 to 1.5 eV": 0.28}, "shares_at_the_fermi_level_percent": {"Mo 4d": 46, "V 3d": 35, "Si 3p": 11, "the rest": 8}, "states_at_the_fermi_level_per_eV_per_atom_of_its_element": {"V 3d": 0.78, "Mo 4d": 0.51, "Si 3p": 0.039}}, "ground_state": {"method": "r²SCAN", "program": "our DFT code", "energy_above_hull_meV_per_atom": 20, "magnetic_order": "antiferromagnetic", "kind_of_order_is_decided_in_this_method": false}, "notes_on_the_results": {"notes": ["Within 1.5 eV of the Fermi level the density of states, per eV and atom and averaged over about 0.1 eV, is highest (0.77) at +1.45 eV. Within 1.5 eV of the Fermi level it is lowest (0.009) at +0.70 eV.", "The remaining notes are on the crystal's structure and ground state.", "The magnetic order is undecided, since the lowest states are too close to rank with confidence. Only some starts reach its moments, and DFT often gives such a metal moments that the real one lacks, so this one's may not be real."]}, "run_times": {"this_property": ["Our DFT code, r²SCAN single point with density of states (18 atoms, 324 k-points, 1,700-point k-mesh for the density of states, spin-polarised): 5.4 min on 16 vCPUs (AMD EPYC)."]}}